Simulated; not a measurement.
{"formula": "RaNi4O8", "space_group": "R-3m", "property": "relaxed structure and formation energy", "method": {"name": "r²SCAN+U (U = 2.4 eV on Ni)", "program": "dft", "known_error": "On oxides and halides with a U in our tests, it missed measured formation enthalpies by 0.03 eV per atom and volumes by 1% on average."}, "notes": ["DFT took every step of the relaxation. No distortion of lower symmetry was looked for, except any that an order of spins or orbitals brings, so the crystal may be unstable against one.", "The values with spin–orbit coupling rest on a further run, with no atom moved and the spins started along c. All the others leave it out.", "The hull is built from a list of measured and predicted phases of these elements, in the same method. Most of those were relaxed by a learned potential and then loosely by DFT, which in a few left the potential's cell as it was.", "The energies of the metals with a U, and of O₂, F₂ and Cl₂, each have a shift that is fitted to measured formation enthalpies.", "A label such as Ni1 counts that element's sites, in the structure's order.", "The formation energy is relative to bcc Ra, Ni's fitted energy and O₂'s fitted energy.", "Rough estimates, from structures that learned potentials relaxed, put some other structures of this formula higher, and DFT didn't calculate them.", "Nearly all the compounds of Ra from which the hull is built are copies of like elements' compounds, so a missing competing phase is likelier than usual.", "Radium has no stable isotope, so this crystal is radioactive.", "Its gap is called direct or indirect in the zone of the magnetic cell, which is twice as large as the crystal's primitive cell and folds its bands.", "In our tests on oxides of divalent Mn or Ni, the gap in r²SCAN with a U was mostly too narrow, by up to 1.8 eV.", "r²SCAN+U can choose the wrong magnetic order, or give one to a crystal that really has none."], "caution": "Some of these results are doubtful; see the notes after them.", "values": {"formation_energy_eV_per_atom": -1.225, "energy_above_hull_meV_per_atom": 50, "band_gap_eV": 0.43, "gap_is_direct": false, "least_direct_gap_eV": 0.45, "density_g_per_cm3": 5.35, "volume_Å3_per_atom": 14.06, "magnetic_order": "antiferromagnetic", "kind_of_order_is_decided_in_this_method": true, "net_moment_μB_per_formula_unit": 0.0, "formation_energy_with_spin_orbit_eV_per_atom": -1.226, "band_gap_with_spin_orbit_eV": 0.43, "dimensions_of_bonding": 3, "is_polar": false, "nearest_neighbours_Å": {"Ni–O": 1.87, "Ra–O": 2.76}, "neighbours": {"Ra": "6 O at 2.76 Å", "Ni1": "6 O at 2.00 Å [NiO₆ octahedron, angles 82 to 98°]", "Ni2": "6 O (4 at 1.87 and 2 at 1.90 Å) [NiO₆ octahedron, angles 82 to 98°]", "O1": "3 Ni at 1.90 Å", "O2": "3 Ni (2 at 1.87 and 1 at 2.00 Å) and 1 Ra at 2.76 Å"}, "shortest_distances_of_other_pairs_Å": {"Ni–Ni": 2.84, "Ra–Ni": 3.66}, "lowest_mixture_of_other_formulas": [{"formula": "Ni7O8", "space_group": "Fm-3m", "share_of_atoms": 0.494, "formation_energy_eV_per_atom": -1.166, "structure_is_from": "our own calculations"}, {"formula": "RaNiO3", "space_group": "P6_3/mmc", "share_of_atoms": 0.385, "formation_energy_eV_per_atom": -1.816, "structure_is_by_analogy": true}, {"formula": "O2", "share_of_atoms": 0.121}], "energy_above_that_mixture_meV_per_atom": 50}, "structure": {"cell": {"a": 5.678, "c": 19.642}, "sites": [["Ra", "3a", 0, 0, 0], ["Ni", "3b", 0, 0, 0.5], ["Ni", "9d", 0.5, 0, 0.5], ["O", "6c", 0, 0, 0.2155], ["O", "18h", 0.1566, 0.8434, 0.1166]], "relaxed_in": "r²SCAN+U (U = 2.4 eV on Ni)", "before_relaxation": {"source": "a guess, made by putting other elements into another crystal's structure, with its cell estimated from like compounds, by learned potentials and a fit to DFT's volumes", "space_group": "R-3m", "cell": {"a": 5.71, "c": 19.451}, "sites": [["Ra", "3a", 0, 0, 0], ["Ni", "3b", 0, 0, 0.5], ["Ni", "9d", 0.5, 0, 0.5], ["O", "6c", 0, 0, 0.2185], ["O", "18h", 0.1598, 0.8402, 0.1155]]}}, "notes_on_the_results": {"notes": ["Through its 6 O, Ra shares edges with 6 Ni, and corners with 6 Ni. Through its 6 O, Ni1 shares edges with 6 Ni, and corners with 6 Ra. Through its 6 O, Ni2 shares edges with 2 Ra and 6 Ni.", "The relaxed crystal is itself among the listed phases, one built by analogy with a form of BaNi₄O₈.", "Occupations of the d shells' natural orbitals, out of 1 for each spin, with U = 2.4 eV on Ni: Ni1, majority 0.99 × 5 and minority 0.98 × 2, 0.97, 0.18 × 2; Ni2, majority 1.00, 0.99 × 2, 0.54, 0.53 and minority 1.00, 0.99 × 2, 0.54, 0.52.", "The electrons with a U may settle in several states, and this is the lowest that a search found in this cell."]}, "run_times": {"relaxation_and_ground_state": ["r²SCAN+U single point, 17 runs: from 20 s (13 atoms, 108 k-points, light settings) to 7.0 min (13 atoms, 4×4×4 k-mesh, spin-polarised) on 4 vCPUs (Intel Xeon), summing to 31 min.", "r²SCAN+U single point, 3 runs (26 atoms, spin-polarised): from 31 s (54 k-points, light settings) to 2.4 min (128 k-points) on 16 vCPUs (Intel Xeon), summing to 3.9 min.", "r²SCAN+U search for the lowest filling of the orbitals, 3 runs (spin-polarised, light settings): from 46 s to 1.9 min (both of those: 13 atoms, 16 k-points) on 4 vCPUs (Intel Xeon), summing to 3.8 min.", "r²SCAN+U relaxation (13 atoms, 245 k-points, spin-polarised, 6 steps): 2.0 min on 16 vCPUs (Intel Xeon).", "r²SCAN+U single point with band energies, 4 runs (26 atoms, spin-polarised): from 78 s (36 k-points, bands at 11 k-points) to 4.6 min (128 k-points, bands at 27 k-points) on 16 vCPUs (Intel Xeon), summing to 13 min.", "r²SCAN+U+SOC single point with band energies (26 atoms, 36 k-points, bands at 11 k-points): 9.2 min on 16 vCPUs (Intel Xeon).", "Together these used 9.9 vCPU-hours."]}}